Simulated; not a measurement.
{"formula": "YV6Sn2Ge4", "space_group": "P6/mmm", "property": "orbital make-up of the electronic states", "method": {"name": "r²SCAN, with Löwdin's projections of the states", "program": "our DFT code", "known_error": "In our tests on 61 crystals, our DFT code and VASP agreed within 0.05 eV on a centre and 1 point on a share nine times in ten, but another choice of orbitals often changes a share by 10 to 60% of itself, and typically moves a centre by 0.1 eV, or by 0.3 for an early metal's d and 0.7 for a metal's p."}, "notes": ["Our DFT code projects the states on free atoms' orbitals, made orthogonal by Löwdin's method, and our own script averages over energy, so counts and shares are approximate.", "A shell's centre is the mean energy of the middle 80% of its filled states, over all its element's atoms, and its marks are the means around their 10% and 90% points. Its count includes its share of the bonds, so a formally empty shell has one too.", "Energies are from the Fermi level, and states are counted down to −17 eV. A shell may have gaps between its marks, so its centre is a mean and needn't be a level. Weight in a distant band can pull a mark far out, and the centre too.", "Densities of states are of both spins, and are converged to about 5%, except beside narrow peaks and in dips. Those at the Fermi level are averaged over about 0.1 eV, so beside a steep edge they take in its tail.", "The rest of the states lies in shells that aren't named, such as most elements' outer s, or in no orbital, as between the atoms. Most metals' empty p shells aren't projected on, so their neighbours' counts and shares take in part of that weight.", "The d shell of Y is wide enough to take in part of the neighbours' states, so its weight in the filled states and at the Fermi level can be too high.", "These states are calculated without spin–orbit coupling, which would split Sn 5p.", "The remaining notes are on the crystal's structure and ground state.", "r²SCAN puts grey tin, the reference for Sn, about 0.1 eV per atom too far below white tin, the metal (against the real difference in Mehl et al., arXiv:2010.07168). So a metal's formation energy can be about 0.1 eV too high for each Sn atom, as our fit to measured intermetallics also finds, with a wide scatter. That changes its energy above the hull only where elemental Sn is a competing phase."], "values": {"filled_shells": {"Y 4d": {"electrons_per_atom": 2.4, "centre_eV": -2.71, "lower_mark_eV": -8.5, "upper_mark_eV": -0.6}, "V 3d": {"electrons_per_atom": 4.0, "centre_eV": -1.66, "lower_mark_eV": -4.1, "upper_mark_eV": -0.5}, "Sn 5s": {"electrons_per_atom": 1.4, "centre_eV": -7.73, "lower_mark_eV": -10.5, "upper_mark_eV": -3.3}, "Sn 5p": {"electrons_per_atom": 2.7, "centre_eV": -3.5, "lower_mark_eV": -8.0, "upper_mark_eV": -1.2}, "Ge 4s": {"electrons_per_atom": 1.4, "centre_eV": -8.87, "lower_mark_eV": -10.5, "upper_mark_eV": -5.3}, "Ge 4p": {"electrons_per_atom": 3.0, "centre_eV": -3.0, "lower_mark_eV": -5.8, "upper_mark_eV": -1.1}}, "states_at_the_fermi_level_per_eV_per_atom": 0.26, "mean_states_per_eV_per_atom_in_ranges_from_the_fermi_level": {"−1.5 to 0 eV": 0.88, "−0.3 to 0 eV": 0.46, "0 to 0.3 eV": 0.4, "0 to 1.5 eV": 0.73}, "shares_at_the_fermi_level_percent": {"V 3d": 73, "Ge 4p": 14, "Y 4d": 5, "Sn 5p": 2, "Sn 5s": 1, "Ge 4s": 1, "the rest": 4}, "states_at_the_fermi_level_per_eV_per_atom_of_its_element": {"Y 4d": 0.16, "V 3d": 0.42, "Sn 5s": 0.02, "Sn 5p": 0.039, "Ge 4s": 0.008, "Ge 4p": 0.12}}, "structure": {"cell": {"a": 5.248, "c": 8.977}, "sites": [["Y", "1a", 0, 0, 0], ["V", "6i", 0.5, 0, 0.239], ["Sn", "2d", "1/3", "2/3", 0.5], ["Ge", "2c", "1/3", "2/3", 0], ["Ge", "2e", 0, 0, 0.311]], "relaxed_in": "r²SCAN", "starting_structure": "a calculated one from the Open Quantum Materials Database"}, "ground_state": {"method": "r²SCAN", "program": "our DFT code", "energy_above_hull_meV_per_atom": 71, "magnetic_order": "none"}, "notes_on_the_results": {"notes": ["Within 1.5 eV of the Fermi level the density of states, per eV and atom and averaged over about 0.1 eV, is highest (1.47) at −1.45 eV. It stays above half of that from −1.88 to −0.63 eV, which reaches beyond those 1.5 eV. Within 1.5 eV of the Fermi level it is lowest (0.26) at +0.05 eV."]}, "run_times": {"this_property": ["Our DFT code, r²SCAN single point with density of states (13 atoms, 256 k-points, 1,800-point k-mesh for the density of states): 32 s on 16 vCPUs (Intel Xeon)."]}}